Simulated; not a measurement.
{"material": "amorphous Y₆₄Zr₃₆ oxide", "family": "amorphous high-κ oxides", "design": {"base": "Y", "second": "Zr", "second_percent": 36, "third": null, "third_percent": 0, "fourth": null, "fourth_percent": 0, "nitrogen": 0}, "nominal_atomic_percent": {"O": 62.69, "Y": 23.88, "Zr": 13.43}, "method": "One cell of this glass, which learned potentials quenched from the melt and DFT then relaxed. One cell's values scatter about the glass's. Springs kept the hot anions from pairing. So fast a quench leaves more disorder than a real glass has, and the composition may really crystallise or unmix. VASP then calculated the cells in r²SCAN+rVV10 at one k-point, without spin. A cell counts as relaxed if no force is over 0.15 eV/Å. A learned potential proposes how the ions follow a strain or a field, and directions in which it slides are pinned. That can leave one cell's modulus a fifth too high. The moduli are Voigt's averages, an upper bound. Neighbours are counted within 1.32 times the cation's usual distance to its three nearest anions, and their means are over the cations. The mean bond length averages each kind of bond's median. The formation energy is from the elements' crystals and molecules, whose runs had their own cutoff and k-meshes, with no correction. The electrons' responses are plain r²SCAN's. The spectrum is of independent electrons on a finer mesh, with the empty bands raised by HSE06's shift. Tauc's line is fitted where α is 30,000 to 200,000 per cm, and no gap is given where it ends well below the cells' lowest transitions. The index is at 633 nm, from ε∞ in a finite field, with that spectrum's dispersion.", "check_against_measurements": {"summary": "Against measurements on dense films and bulk glasses of oxides and oxynitrides, this method's mean error, and its root-mean-square error in a change, were: density 1% low and 5% (45 cases); Young's modulus 18% low and 21% (29 cases); index 1% high and 3% (34 cases); dielectric constant κ 3% low and 37% (76 cases); Tauc gap 13% low and 23% (31 cases, and 1 with no value). Over amorphous materials of all sorts, they were 1% high and 2% for 50 bond lengths, and 1% high and 13% for 53 coordination numbers. No formation energy or thermal conductivity was compared.", "properties": {"density": {"bar": "met", "least_change_taken_as_resolved": "12%"}, "Young's modulus": {"bar": "missed, with an error in a change of 21% (23% among films), against a bar of 11% and 64% for predicting no change", "least_change_taken_as_resolved": "26%"}, "refractive index": {"bar": "missed, with an error in a change of 4.1% among films, against a bar of 3.5% and 19% for predicting no change", "least_change_taken_as_resolved": "7%"}, "dielectric constant κ": {"bar": "missed, with an error in a change of 37% (45% among films), against a bar of 15% and 90% for predicting no change", "least_change_taken_as_resolved": "57%"}, "Tauc gap": {"bar": "missed, with an error in a change of 23%, against a bar of 9% and 39% for predicting no change", "least_change_taken_as_resolved": "26%"}, "mean bond length": {"bar": "missed, with an error in a change of 2.7% among films, against a bar of 2% and 22% for predicting no change", "least_change_taken_as_resolved": "4%"}, "mean coordination number": {"bar": "missed, with an error in a change of 13% (15% among films), against a bar of 10% and 69% for predicting no change", "least_change_taken_as_resolved": "17%"}}}, "known_limit": "In the comparison with measurements, five of nine films with much La or Zr had a calculated κ of 1.6 to 1.8 times the measured one, though two of LaLuO₃ had a third too little. So a rise in κ that comes from adding either may not be real.", "atoms_in_the_cell": {"O": 64, "Y": 24, "Zr": 14}, "density_g_per_cm3": 5.37, "mean_coordination": 6.316, "mean_bond_length_angstrom": 2.244, "formation_energy_ev_per_atom": -3.792, "static_dielectric_constant": 24.683, "refractive_index": 2.07, "tauc_gap_ev": 5.421, "electronic_dielectric_constant": 4.153, "hse06_gap_between_levels_at_gamma_ev": 5.122, "failures": ["It gave no elastic constants. They came out unstable, which this method's noise can cause."], "structure_from_the_learned_potential": {"cubic_cell_side_angstrom": 11.148, "positions_angstrom": {"O": [[0.164, 10.049, 2.471], [7.696, 6.071, 2.055], [3.687, 0.51, 6.478], [2.459, 0.131, 10.387], [0.467, 2.711, 6.783], [11.054, 5.447, 6.882], [4.557, 2.134, 10.494], [5.049, 6.971, 6.099], [6.798, 10.828, 9.543], [1.176, 1.276, 1.212], [3.488, 3.291, 4.347], [4.033, 8.462, 0.271], [8.44, 10.084, 3.513], [4.321, 5.846, 1.088], [5.772, 4.6, 4.374], [0.837, 2.793, 3.929], [0.164, 10.839, 7.627], [4.398, 6.961, 9.045], [1.552, 0.205, 4.562], [6.177, 2.114, 8.064], [5.725, 10.083, 4.997], [5.995, 4.261, 9.764], [3.461, 5.961, 3.916], [5.464, 4.606, 7.18], [7.954, 5.082, 7.997], [10.426, 3.556, 1.49], [9.642, 0.945, 2.223], [6.523, 7.858, 3.808], [10.092, 0.813, 4.959], [0.639, 3.176, 10.156], [9.836, 10.695, 10.981], [6.672, 6.979, 10.418], [8.756, 5.591, 5.22], [3.269, 4.39, 9.808], [8.132, 2.472, 11.109], [6.586, 1.727, 5.076], [8.601, 3.148, 3.833], [8.513, 8.279, 5.671], [0.964, 6.237, 9.601], [2.348, 8.58, 5.906], [5.276, 10.531, 0.714], [3.171, 3.667, 6.901], [8.49, 10.908, 6.923], [10.929, 8.108, 7.099], [2.631, 8.853, 2.884], [5.103, 9.368, 7.464], [0.676, 5.52, 4.328], [3.085, 3.267, 1.264], [9.487, 1.451, 9.031], [10.986, 8.039, 4.29], [9.344, 8.108, 9.695], [2.647, 2.053, 8.663], [1.383, 6.106, 1.5], [2.407, 8.884, 8.751], [7.598, 9.061, 0.954], [2.575, 6.126, 6.841], [4.156, 0.222, 2.985], [5.999, 3.457, 1.691], [6.893, 0.932, 2.405], [7.153, 7.667, 7.786], [9.082, 5.322, 10.947], [1.296, 8.538, 0.351], [9.891, 7.85, 1.712], [8.893, 2.897, 6.743]], "Y": [[5.479, 6.158, 2.9], [2.249, 2.059, 5.632], [2.312, 11.039, 8.223], [5.146, 2.199, 3.357], [3.322, 10.123, 4.626], [1.444, 4.387, 8.192], [0.029, 5.008, 0.132], [6.218, 9.958, 2.691], [10.268, 1.726, 0.082], [10.225, 9.715, 5.615], [8.763, 7.24, 3.711], [6.344, 1.094, 0.092], [8.781, 10.322, 9.081], [2.081, 4.484, 2.944], [0.395, 8.335, 9.431], [10.461, 4.004, 5.16], [2.895, 6.82, 10.836], [5.689, 8.98, 10.245], [8.293, 3.936, 1.667], [5.982, 0.304, 6.842], [9.161, 6.741, 7.251], [7.265, 3.98, 5.79], [7.958, 3.153, 8.979], [3.054, 10.186, 1.079]], "Zr": [[6.455, 8.393, 5.89], [3.6, 7.935, 7.411], [10.108, 1.344, 7.115], [0.414, 0.988, 3.066], [8.389, 7.163, 0.229], [4.725, 4.108, 0.285], [8.286, 1.142, 3.944], [9.449, 9.98, 1.674], [0.908, 8.03, 2.32], [4.47, 3.154, 8.482], [2.386, 2.126, 10.774], [4.068, 5.03, 5.598], [0.959, 6.932, 5.774], [6.202, 6.058, 8.586]]}}, "structure_relaxed_by_dft": {"cubic_cell_side_angstrom": 11.11, "positions_angstrom": {"O": [[0.089, 10.01, 2.512], [7.666, 6.071, 2.023], [3.711, 0.608, 6.412], [2.504, 0.094, 10.359], [0.44, 2.763, 6.729], [11.022, 5.491, 6.884], [4.552, 2.121, 10.44], [5.164, 6.854, 6.406], [6.761, 10.611, 9.437], [1.125, 1.217, 1.17], [3.55, 3.33, 4.341], [4.278, 8.21, 0.797], [8.347, 10.009, 3.425], [3.971, 5.558, 1.266], [5.776, 4.774, 4.33], [0.878, 2.837, 3.866], [0.267, 10.923, 7.438], [4.403, 7.059, 9.176], [1.564, 0.26, 4.481], [6.172, 2.0, 8.206], [5.748, 10.096, 4.922], [5.922, 4.293, 9.672], [3.481, 6.083, 3.999], [5.529, 4.434, 7.107], [7.926, 5.193, 7.99], [10.395, 3.469, 1.477], [9.539, 0.909, 2.117], [6.432, 7.826, 3.85], [10.021, 0.842, 4.859], [0.629, 3.134, 10.118], [9.864, 10.535, 10.827], [6.666, 6.841, 10.36], [8.776, 5.617, 5.158], [3.22, 4.349, 9.822], [8.081, 2.45, 11.035], [6.523, 1.761, 4.978], [8.581, 3.118, 3.796], [8.476, 8.309, 5.661], [0.993, 6.244, 9.648], [2.331, 8.623, 5.983], [5.164, 10.532, 0.588], [3.142, 3.699, 6.89], [8.471, 10.896, 6.829], [10.912, 8.175, 7.122], [2.53, 8.835, 3.001], [4.99, 9.398, 7.301], [0.797, 5.521, 4.35], [3.215, 2.994, 1.377], [9.39, 1.401, 8.957], [10.916, 7.977, 4.308], [9.338, 7.963, 9.624], [2.63, 2.036, 8.634], [1.293, 6.09, 1.538], [2.426, 8.879, 8.837], [7.525, 9.005, 0.868], [2.596, 6.147, 6.89], [4.131, 0.114, 2.927], [6.006, 3.542, 1.701], [6.803, 0.909, 2.296], [7.147, 7.821, 7.842], [9.036, 5.206, 10.881], [1.414, 8.527, 0.423], [9.85, 7.816, 1.671], [8.848, 2.972, 6.75]], "Y": [[5.405, 6.216, 2.78], [2.225, 2.109, 5.599], [2.364, 11.006, 8.166], [5.01, 2.141, 3.163], [3.32, 10.114, 4.672], [1.439, 4.373, 8.203], [0.022, 4.95, 0.148], [6.116, 9.879, 2.605], [10.208, 1.668, 0.003], [10.248, 9.731, 5.552], [8.677, 7.265, 3.691], [6.348, 1.009, 10.99], [8.715, 10.145, 8.938], [2.212, 4.546, 2.908], [0.411, 8.334, 9.517], [10.463, 4.049, 5.12], [2.905, 6.815, 10.932], [5.677, 8.834, 10.326], [8.26, 3.897, 1.647], [5.985, 0.359, 6.752], [9.155, 6.806, 7.258], [7.279, 3.973, 5.606], [7.928, 3.236, 8.935], [3.036, 10.099, 1.136]], "Zr": [[6.429, 8.412, 5.892], [3.571, 7.926, 7.474], [10.037, 1.372, 7.06], [0.359, 1.046, 3.039], [8.361, 7.06, 0.199], [4.715, 4.03, 0.265], [8.187, 1.099, 3.841], [9.389, 9.93, 1.603], [0.857, 7.997, 2.398], [4.465, 3.122, 8.447], [2.378, 2.062, 10.763], [4.111, 5.039, 5.596], [0.988, 6.935, 5.806], [6.146, 6.09, 8.426]]}}, "run_times": ["melt and quench on the learned potential PET-MAD-S 1.6 (with VASP's single points, to correct its pressure), 6 runs (99 to 102 atoms): 6,467 to 18,135 s each on 4 vCPUs (AMD EPYC).", "r²SCAN+rVV10 relaxation in VASP, 6 runs (99 to 102 atoms): 412 to 1,031 s each on 16 vCPUs (AMD EPYC, Intel Xeon).", "r²SCAN response to a field in VASP, 4 runs (99 to 102 atoms): 1,726 to 3,500 s each on 16 vCPUs (AMD EPYC).", "r²SCAN+rVV10 force constants in VASP, 4 runs (99 to 102 atoms): 616 to 1,009 s each on 16 vCPUs (AMD EPYC).", "r²SCAN+rVV10 elastic constants in VASP, 5 runs (99 to 102 atoms): 948 to 1,249 s each on 16 vCPUs (AMD EPYC).", "HSE06 levels in VASP, 4 runs (99 to 102 atoms): 223 to 540 s each on 16 vCPUs (AMD EPYC, Intel Xeon).", "r²SCAN optical spectrum in VASP, 4 runs (99 to 102 atoms): 659 to 1,507 s each on 16 vCPUs (AMD EPYC).", "r²SCAN+rVV10 elastic constants in VASP, with no result: 1,279 s on 16 vCPUs (AMD EPYC)."]}